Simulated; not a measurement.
{"formula": "SrAg2SiSeS3", "space_group": "P1", "property": "lattice thermal conductivity", "of": {"temperature_K": 300}, "method": {"name": "the phonons' Boltzmann equation with three-phonon, four-phonon and isotope scattering, and wave-like tunnelling between branches, on forces from r²SCAN", "program": "The DFT code, phono3py 4.13 and FourPhonon 1.3, with our own scripts for the force constants", "known_error": "In our tests near 300 K, some in PBEsol, crystals that were too anharmonic for this method or had imaginary modes came out at 0.3 to 4 times the measured value."}, "notes": ["Se and S are ordered here on sites with like surroundings, over which a real sample may mix them at random. The conductivity is the ordered model's. Scattering by disorder is left out, so the disordered alloy's may be several times lower, above all where it mixes unlike masses.", "An element's sites are numbered in the order in which the structure lists them.", "Wavevectors q are in the reciprocal axes of the conventional cell.", "The remaining notes are on the crystal's structure and ground state.", "r²SCAN puts Cu's and Ag's filled d levels too high, so such a compound's gap is typically 0.6 to 1.1 eV too narrow, and can close."], "caution": "Some of these results are doubtful; see the notes after them.", "values": {"conductivity_W_per_m_K": null}, "structure": {"cell": {"a": 6.167, "b": 6.19, "c": 6.189, "alpha": 111.87, "beta": 102.84, "gamma": 112.93}, "sites": [["Ag", "1a", 0, 0, 0], ["Ag", "1a", 0.4114, -0.0004, 0.3831], ["Sr", "1a", 0.2029, 0.5058, 0.6864], ["Si", "1a", 0.688, 0.4887, 0.1705], ["Se", "1a", 0.0402, 0.8768, 0.5289], ["S", "1a", 0.352, 0.493, 0.2], ["S", "1a", 0.6769, 0.1353, 0.1571], ["S", "1a", 0.7204, 0.4972, 0.838]], "relaxed_in": "r²SCAN", "starting_structure": "a calculated one from the Open Quantum Materials Database"}, "ground_state": {"method": "r²SCAN", "program": "dft", "energy_above_hull_meV_per_atom": 16, "magnetic_order": "none"}, "notes_on_the_results": {"notes": ["The conductivity isn't settled, since at 300 K the calculated widths of its phonons are on average 10.8% of their frequencies, and we trust this perturbation theory only up to 8%. Without four-phonon scattering, whose calculated rates are unsure once they are so high, the mean width would be 5.5%. The fitted force constants give no imaginary phonon.", "The solution itself came to 0.55 W/(m K), as a mean over directions. That and the figures below may be far off, and count as no values. In our tests, crystals that were too anharmonic mostly came out at 0.4 to 0.9 times their measured conductivities, but CuI at 4 times. The force constants were fitted to the forces in 296 randomly displaced supercells, with Born charges found by perturbation theory with r²SCAN.", "By direction, the solution came to 0.54 W/(m K) along a, 0.58 along b and 0.54 along c, and its principal values are 0.45, 0.48 and 0.73. The lowest lies 3° from the normal to a and b.", "The heat capacity is 1.66 MJ/(m³ K). In displacements as large as classical thermal motion's, the cubic forces are 20% of the harmonic ones. The strongest bonds set that figure, which says little of a loosely held atom. Over all the modes, most of which carry little heat, the phonons' widths are on average 10.8% of their frequencies, and would be 5.5% without four-phonon scattering. Four-phonon collisions make 20% of the scattering of those that carry the heat.", "Half of the heat is carried by phonons below 27 cm⁻¹, and nine tenths below 142, in a spectrum that reaches 534 and whose widest gap runs from 347 to 447. Half is carried by free paths of over 8.9 nm, in modes that hold 0.55% of the heat capacity. Half is carried by phonons that are faster than 1.7 km/s, and half by those that live longer than 5.0 ps. These medians follow whichever modes still carry the heat, so more scattering can raise them.", "By frequency, in steps of 25 cm⁻¹ from zero, the shares of the heat are 39, 29, 9, 8, 3, 2, 3, 1, 0 and 1%, with 4% above 250. By branch, counted from the lowest at each wavevector, the first 6 carry 18, 30, 21, 0, 1 and 3%, and the other 18 together 27%.", "These are the 8 modes with the largest shares of the heat on this mesh of 1,331 wavevectors, each with its number of equivalent wavevectors, its frequency, speed and lifetime, and their joint share: branch 3 at q = (1/11, 0, 0), ×2, 25 cm⁻¹, 4.1 km/s, 14 ps, 3.9%; branch 3 at q = (0, 1/11, −1/11), ×2, 25 cm⁻¹, 4.2 km/s, 13 ps, 3.7%; branch 2 at q = (0, 1/11, 0), ×2, 13 cm⁻¹, 2.1 km/s, 37 ps, 2.7%; branch 2 at q = (1/11, 0, −1/11), ×2, 13 cm⁻¹, 1.9 km/s, 36 ps, 2.1%; branch 3 at q = (1/11, −1/11, 0), ×2, 22 cm⁻¹, 3.4 km/s, 10 ps, 2.0%; branch 3 at q = (1/11, 0, −1/11), ×2, 26 cm⁻¹, 4.1 km/s, 7.0 ps, 1.9%; branch 3 at q = (0, 0, 1/11), ×2, 21 cm⁻¹, 3.3 km/s, 9.7 ps, 1.8%; branch 3 at q = (0, 1/11, 0), ×2, 26 cm⁻¹, 4.2 km/s, 6.0 ps, 1.7%. The modes nearest Γ also stand for the longer waves that the mesh misses, so their shares, and those of the lowest frequencies, depend on the mesh. The four-phonon rates are sampled at random, so the lifetime and share of a mode that is scattered mostly that way can be far off.", "It would be 23% higher without four-phonon scattering, 1% higher with one isotope of each element, and the same by relaxation times. Tunnelling between modes gives 33% of it, or 0.18 W/(m K), which is left out of the shares of the heat above. Our own correction for the longest sound waves, which phono3py's mesh samples poorly, gives 10% of the conductivity. In grains of 100 nm, whose walls scatter every phonon, it is 0.50 W/(m K), or 91% as much. That includes 0.18 W/(m K) of tunnelling, which was calculated again with the walls' scattering added to the modes' widths. Of the heat in those grains, tunnelling aside, half is carried below 32 cm⁻¹ and nine tenths below 156, and the lowest three branches carry 63%. With tunnelling, the conductivity within such a grain is 0.48 W/(m K) along a, 0.52 along b and 0.49 along c. Tunnelling isn't calculated again for the mean values without four-phonon scattering and with one isotope of each element, but is held at 0.18 W/(m K).", "By the fitted force constants, the lowest optical mode at Γ is 49 cm⁻¹, moving the atoms mostly along b, with 51% of its kinetic energy on Ag (36% on Ag2 and 15% on Ag1), 22% on Se and 21% on Sr; and the lowest mode of the waves that double the cell, at q = (1/2, 1/2, 1/2), is 31 cm⁻¹, with 99% of its kinetic energy on Ag (52% on Ag2 and 48% on Ag1). Under 40 cm⁻¹ the fit can be off by tens of cm⁻¹, and can hide a weak instability. A mode can be low because its atoms are heavy, so these shares needn't show which atom is held most loosely.", "At 300 K its phonons are strongly damped. Heat then also shifts their frequencies, which is left out, and can change the value by a third or more.", "A separate calculation of its harmonic spectrum, by frozen waves, found no imaginary mode at its own wavevectors."]}, "run_times": {"this_property": ["Drawing of randomly displaced supercells: 2 s on 4 vCPUs (AMD EPYC).", "r²SCAN single point, 156 runs: from 6 s (40 atoms, 9 k-points) to 18 s (40 atoms, 12 k-points) on 16 vCPUs, summing to 28 min.", "r²SCAN single point, 144 runs: from 10 s (24 atoms, 9 k-points) to 28 s (32 atoms, 9 k-points) on 4 vCPUs (AMD EPYC), summing to 42 min.", "r²SCAN DFPT permittivity and Born charges with their ground state (8 atoms, 5×5×5 k-mesh, further k-points of its own for the field's response): 49 s on 16 vCPUs (AMD EPYC).", "phono3py and FourPhonon, phonon Boltzmann transport with three-phonon scattering and randomly sampled four-phonon processes, after a fit of force constants to given forces (8 atoms, 1,331 three-phonon q-points): 14 min on 16 vCPUs (AMD EPYC).", "Together these used 14 vCPU-hours."]}}